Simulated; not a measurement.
{"formula": "MnGa2TeO8", "space_group": "Cmmm", "property": "altermagnetism and spin splitting", "method": {"name": "r²SCAN+U (U = 1.7 eV on Mn)", "program": "dft", "known_error": "Its classing of a given order agreed with a second analysis for all 137 antiferromagnets in our tests, so it is as sure as the calculated order and structure."}, "notes": ["In the calculated order, spins are opposed in half of the Mn–Mn pairs at 4.55 Å and in all at 5.93 Å. The real crystal's pattern can be another.", "The values leave out spin–orbit coupling.", "The remaining notes are on the crystal's structure and ground state.", "In our tests on oxides, the gap in r²SCAN with a U missed measured ones by 0.5 eV on average, and was about as often too wide as too narrow.", "r²SCAN+U can choose the wrong magnetic order, or give one to a crystal that really has none."], "values": {"is_altermagnet": false, "largest_spin_moment_within_a_sphere_μB": 2.61}, "structure": {"cell": {"a": 6.274, "b": 6.585, "c": 5.929}, "sites": [["Mn", "2a", 0, 0, 0], ["Ga", "4l", 0, 0.5, 0.2403], ["Te", "2d", 0, 0, 0.5], ["O", "4g", 0.2985, 0, 0], ["O", "4h", 0.3054, 0, 0.5], ["O", "8n", 0, 0.1883, 0.2505]], "relaxed_in": "r²SCAN+U (U = 1.7 eV on Mn)", "starting_structure": "a calculated one from the Alexandria database"}, "ground_state": {"method": "r²SCAN+U", "program": "dft", "energy_above_hull_meV_per_atom": 32, "magnetic_order": "antiferromagnetic"}, "notes_on_the_results": {"notes": ["It isn't an altermagnet, since a translation takes one spin's atoms to the other's, which makes the two spins' bands the same at every k-point. None of the orders that were searched is one."]}}